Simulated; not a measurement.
{"property": "capture of carriers at a defect's level", "host": "bixbyite In₂O₃", "formula": "In2O3", "space_group": "Ia-3", "defect": "Al on a site of In next to C on a site of O", "symbol": "Al_In–C_O", "level": "(+3/+2)", "lies_on": "site 2 of In's 2 kinds (6 O at a mean 2.19 Å in the crystal)", "series": ["Capture at the levels of Al_In–C_O in bixbyite In₂O₃", "Capture at the (+3/+2) level of Al_In in bixbyite In₂O₃, alone and with a neighbouring defect", "Capture at the (+3/+2) level of C_O in bixbyite In₂O₃, alone and with a neighbouring defect"], "method": "Every value is calculated by DFT, and not measured, in our plane-wave PAW DFT code. Each is under its method's name: the screened hybrid HSE06; DD-r²SCAN, which is r²SCAN with a share of 1/ε∞ = 0.232 of unscreened exact exchange; the middle-range hybrid HISS; or plain r²SCAN, whose gap is too narrow. The cell has 160 sites, on r²SCAN's lattice, with one mean-value k-point and smooth cutoffs centred on 510 eV (HSE06 and HISS) and 540 eV (DD-r²SCAN and r²SCAN). Each charge's start came from a search of many sites, shapes and spins in r²SCAN and HSE06, on an earlier build. HSE06 relaxed those starts. To find two states that a downhill path joins, one charge's structure is then given the other charge and relaxed. Each method relaxed both states at those spins, and followed each along the line through the minima, with closed shells kept unpolarised. Lower electronic states were searched for at both minima's structures, and not at the other points. The points take a looser SCF tolerance than the default, which moved a test's energy by under 0.2 meV. Where the carrier leaves its orbital on the defect, the difference of the two curves is extended as a straight line. Levels have Kumagai and Oba's correction (Phys. Rev. B 89, 195205), and count from that method's own band edges. The ions beyond the cell are added, as a second vibration that a point charge displaces, to the relaxation energies, Huang–Rhys factors, light, barriers and cross-sections. Cross-sections follow Alkauskas, Yan and Van de Walle (Phys. Rev. B 90, 075202), on each method's anharmonic curves. All take HSE06's electron–phonon coupling with the bands within 26 meV of the edge, uncorrected for the cell's charge, and a point charge's Sommerfeld factor at HSE06's harmonic mean mass. That analysis is by our own code. There is no spin–orbit coupling, dispersion term, vibrational entropy or narrowing of the gap by vibrations.", "lab_check": {"result": "This kind missed most of the marks that were set before it was compared with measurements. Only its levels passed. The figures are HSE06's, mostly for Si, Ge and GaN, and no gate oxide or silicon nitride was checked.", "levels": "Passed in HSE06 and DD-r²SCAN, and missed in the other two. 55 of 57 were found, and missed by 0.13 eV on average (10% of the gap), and by up to 0.67. DD-r²SCAN's missed by 0.13, HISS's by 0.18 and r²SCAN's by 0.28. Differences within a host missed by 0.14 eV, which is 90% of their mean size, though those over 0.2 eV had the right sign in 93% of pairs. The only three in oxides (Ga₂O₃ and ZnO) were all about 0.4 eV too shallow (34 to 71% of their depth). HSE06's gaps of GaN and AlN are 8% too narrow, and the other hybrids' 5 to 16% too wide. Oxides' gaps may be further off.", "relaxation_energies": "Missed. 20 were too large by 0.17 eV on average (53% of the measured mean), as an offset and not a factor, and the other hybrids' were larger still. In GaN about 0.07 eV of that comes from how the measured ones are defined. Changes within a host were good to 28%, and those over 0.1 eV had the right sign in 96% of pairs. Ten phonon energies were 37% too low, largely as they leave out the ions beyond the cell.", "light": "Missed. All 16 energies were too low, by 0.45 eV on average (17%; DD-r²SCAN's missed by 12% and HISS's by 11%) and by up to 1.3 in ZnO, though changes over 0.2 eV within a host all had the right sign. Ten widths in GaN were within 11% on average, but their order was unreliable.", "cross_sections": "Missed badly. 30 of 44 got a value. The 16 that release under three times their relaxation energy were off by a median factor of 10, and by up to 10⁵. The other 14 were off by a median factor of about 6,000, and by up to 10¹⁰ or more, nearly all too low, as were all 7 at attractive centres.", "barriers": "Missed. The cross-sections' own had a value for only 11, which missed by 0.02 eV on average, or as much as their size. Of the 16 classical barriers on the curves, 8 were under 0.1 eV, and the rest were 0.12 to 2.3 eV. So a high barrier or a small cross-section here doesn't show that the real capture is slow."}, "known_error": "A random sample, of 69 levels of 25 defects, was repeated in HSE06 in a cell about twice as large, at one k-point. In gaps over 2 eV the levels moved by 0.3% of the gap on average, the relaxation energies by 1.5% of their mean and the barriers by 5% of theirs. In narrower gaps those were 1.3%, 7% and 27%, the last mostly in a few cases. Cross-sections typically moved under twofold, but at worst by over 10⁵ (in Ge). By the later, fuller set of those repeats, about one in nine distances between the minima, and one in seven Huang–Rhys factors, moved by 10% or more. Searching 26 crossings in all coordinates changed their barriers by about 20% of their mean, and lowered 5 by over 0.1 eV. In a small cell, VASP's HSE06 repeated 172 sums of the two relaxation energies to 0.3% of their mean in the wider gaps, and to 0.5% in the narrower. In one more it ended in another electronic state, and was 55% higher. A barrier that rests on an extended curve is rough. Searching 61 defects again, with three times the random moves, found a lower state at 7 of their 183 stable charges (4%).", "definitions": "Q is the mass-weighted distance along the straight line from the higher charge's minimum (x = 0) to the lower's (x = 1). A charge's relaxation energy is its energy at the other's structure above its own minimum. Its phonon energy is from the cell's curvature along Q about that minimum, and its Huang–Rhys factor counts the phonons in its relaxation. A barrier on the curves is the least classical energy at which the two states meet, with the carrier at its band's edge. Tunnelling or a crossing off the line can make a real activation energy far lower, and a repulsive centre's field adds to it. Marcus's is (released − λ)²/4λ, for the mean relaxation energy λ, where the two are within twofold. A capture is inverted if it releases more than the final charge's relaxation energy. Light's energies are vertical ones, between the level and that band's edge. They're given where they lie in the gap and both charges keep the carrier on the defect, and don't show that it glows. A width is at half height, for a Gaussian. It takes one vibration along the line for all those in the cell, and so is narrower than they would give wherever soft and stiff ones both take part. A cross-section is for direct capture by many phonons alone, into one final structure, and is the coefficient over √(3kT/m), with the density-of-states mass. It leaves out capture through excited or hydrogen-like states, other vibrations, Auger capture and light, so a real one can be far larger. The carrier is taken to be in its band, though many oxides trap holes by themselves. A host's atom between the sites, with an empty site beside it, has sometimes just swung aside by about 1 Å, with its bonds whole. A small v is a vacancy.", "notes_with_values_in_HSE06_unless_they_name_another_method": ["In this host HSE06 traps a hole with no defect, about 0.12 eV from its band's edge. So a defect binds one only by as much as its level is deeper than that.", "Some of these results are doubtful; see the notes after them."], "band_gap_eV": {"HSE06": 2.6, "DD-r²SCAN": 3.52, "HISS": 3.55, "r²SCAN": 1.67}, "level_above_valence_band_eV": {"HSE06": 2.3, "DD-r²SCAN": 2.86, "HISS": 2.96}, "distance_between_the_minima_u½Å": {"HSE06": 4.5, "DD-r²SCAN": 3.67, "HISS": 4.09}, "longest_move_of_an_atom_Å": {"HSE06": 0.28, "DD-r²SCAN": 0.24, "HISS": 0.27}, "part_of_each_relaxation_energy_from_ions_beyond_the_cell_eV": 0.22, "states": [{"charge": 3, "net_spin_μB": 1, "structure_in_HSE06": "One Al lies 0.84 Å from a 6-fold site of In, with 3 O at 1.76 to 1.77 Å, 1 C at 1.92 Å and 2 In at 2.85 to 2.86 Å. One C lies between the sites, with 2 O at 1.27 Å and 1 Al at 1.92 Å. A 4-fold site of O is empty, 2.46 Å from the Al and 2.80 Å from the C. Those two atoms are 1.92 Å apart.", "relaxation_energy_eV": {"HSE06": 0.62, "DD-r²SCAN": 0.78, "HISS": 0.93}, "phonon_energy_meV": {"HSE06": 12, "DD-r²SCAN": 16, "HISS": 16}, "Huang_Rhys_factor": {"HSE06": 37.0, "DD-r²SCAN": 38.0, "HISS": 48.0}}, {"charge": 2, "net_spin_μB": 0, "structure_in_HSE06": "One Al lies 0.82 Å from a 6-fold site of In, with 3 O at 1.77 to 1.78 Å, 1 C at 1.92 Å and 2 In at 2.85 to 2.87 Å. One C lies between the sites, with 2 O at 1.27 to 1.28 Å and 1 Al at 1.92 Å. A 4-fold site of O is empty, 2.43 Å from the Al and 2.82 Å from the C. Those two atoms are 1.92 Å apart.", "relaxation_is_a_rough_one_from_an_extended_curve_in": "HSE06, DD-r²SCAN and HISS", "relaxation_energy_eV": {"HSE06": 0.64, "DD-r²SCAN": 0.54, "HISS": 0.66}, "phonon_energy_meV": {"HSE06": 12, "DD-r²SCAN": 15, "HISS": 16}, "Huang_Rhys_factor": {"HSE06": 38.0, "DD-r²SCAN": 24.0, "HISS": 30.0}}], "electron_capture": {"reaction": "Al_In–C_O(+3) + e⁻ → Al_In–C_O(+2)", "centre": "attractive", "energy_released_eV": {"HSE06": 0.31, "DD-r²SCAN": 0.66, "HISS": 0.59}, "barrier_rests_on_an_extended_curve_in": "HSE06, DD-r²SCAN and HISS", "barrier_on_the_curves_eV": {"HSE06": 0.02, "DD-r²SCAN": 0.01, "HISS": 0.0}, "Marcus's_barrier_eV": {"HSE06": 0.04, "DD-r²SCAN": 0.0, "HISS": 0.01}, "absorbed_light_that_frees_the_carrier_eV": {"HSE06": 0.92, "DD-r²SCAN": 1.43, "HISS": 1.52}, "no_cross_section": "No usable electron–phonon coupling was obtained."}, "hole_capture": {"reaction": "Al_In–C_O(+2) + h⁺ → Al_In–C_O(+3)", "centre": "repulsive", "energy_released_eV": {"HSE06": 2.3, "DD-r²SCAN": 2.86, "HISS": 2.96}, "Marcus's_barrier_eV": {"HSE06": 1.11, "DD-r²SCAN": 1.85, "HISS": 1.47}, "emitted_light_eV": {"HSE06": 1.68, "DD-r²SCAN": 2.09, "HISS": 2.03}, "its_width_at_0_K_eV": {"HSE06": 0.39, "DD-r²SCAN": 0.41, "HISS": 0.43}, "doubts_on_the_cross_section": "In HSE06 the capture releases over three times its relaxation energy, where one vibration gives far too little, and other routes usually take over. A point charge overstates the repulsion of so heavy or weakly screened a carrier.", "direct_multiphonon_cross_section_at_300_K_cm²": {"HSE06": "under 1e-24", "DD-r²SCAN": "under 1e-24", "HISS": "under 1e-24"}, "in_HSE06": {"coupling_eV_per_u½Å": 0.0033, "coupling_taken_at": "Al_In–C_O(+2)", "Sommerfeld_factor_at_300_K": 2.3e-10}}, "agreement_between_methods": {"the_level_lies": {"in the gap's upper half": "HSE06, DD-r²SCAN and HISS"}, "the_lower_barrier_on_the_curves_is": {"the electron's": "HSE06, DD-r²SCAN and HISS"}, "the_electron's_capture_is": {"not inverted": "HSE06 and HISS", "inverted": "DD-r²SCAN"}, "the_hole's_capture_is": {"inverted": "HSE06, DD-r²SCAN and HISS"}, "range_of_λ_among_the_hybrids_as_percent_of_its_mean": 24}, "atoms_in_HSE06": {"orbital_that_takes_the_carrier": "By Löwdin's projections at x = 0.75 and one k-point, which can make like atoms differ, it has 13% on In2 (mostly p), 12% on In1 (mostly p) and 6% on In3 (mostly p), and 18% on the half of the atoms that is furthest from the defect.", "bonds_and_near_distances_that_change_most_Å_from_+3_to_+2": ["In2–O11 2.081 → 2.196", "O8–In5 2.372 → 2.265", "In2–O5 2.190 → 2.290", "O10–In1 2.134 → 2.234", "O6–In4 2.327 → 2.233", "O9–In1 2.183 → 2.260"], "columns": "atom | place at x = 0, in Å from the defect's middle | move to x = 1, in Å | moments at x = 0 and 1, in μB | Bader charges likewise", "nearest_atoms": ["Al1 | -0.62 0.61 0.73 | 0.01 -0.01 -0.04 | 0.02 0.00 | 2.51 2.50", "C1 | 1.26 0.36 0.41 | 0.01 0.00 0.01 | 0.01 0.00 | 1.07 1.05", "O1 | 1.90 -0.42 1.17 | 0.00 0.01 0.03 | 0.00 0.00 | -1.32 -1.33", "O2 | 1.84 1.04 -0.50 | 0.04 0.00 0.02 | 0.01 0.00 | -1.32 -1.33", "O3 | -0.80 1.73 2.08 | 0.01 -0.01 -0.01 | 0.01 0.00 | -1.47 -1.46", "O4 | -1.09 -0.93 1.46 | 0.00 0.02 0.04 | 0.01 0.00 | -1.48 -1.49", "O5 | -1.12 1.58 -0.66 | 0.03 0.08 0.01 | 0.01 0.00 | -1.48 -1.49", "In1 | 0.56 -2.62 -2.19 | -0.13 0.17 0.05 | 0.07 0.00 | 1.85 1.61", "In2 | -2.22 0.44 -2.18 | 0.18 -0.21 0.01 | 0.07 0.00 | 1.86 1.54", "In3 | -2.19 -2.23 0.14 | 0.05 0.03 -0.08 | 0.05 0.00 | 1.88 1.78", "O6 | -0.69 -3.50 -0.69 | -0.04 -0.15 0.00 | 0.02 0.00 | -1.29 -1.30", "O7 | -3.31 -0.61 -0.68 | -0.10 -0.01 0.00 | 0.02 0.00 | -1.30 -1.30", "O8 | 1.53 -0.96 -2.97 | 0.09 0.02 -0.06 | 0.01 0.00 | -1.31 -1.30", "O9 | 2.09 -3.33 -0.80 | -0.05 0.04 0.00 | 0.01 0.00 | -1.30 -1.30", "In4 | -2.08 -4.69 -2.12 | 0.01 -0.02 0.01 | 0.01 0.00 | 1.97 1.97", "O10 | 1.70 -3.78 -3.57 | -0.06 0.06 0.05 | 0.00 0.00 | -1.31 -1.31", "O11 | -3.54 1.73 -3.12 | 0.10 -0.07 0.07 | 0.00 0.00 | -1.31 -1.31", "In5 | 3.03 -2.21 -4.32 | -0.02 0.01 0.02 | 0.01 0.00 | 1.97 1.97"]}, "curves_in_HSE06": {"columns": "x | Q in u½Å | the cell's energy in eV above its own minimum, of Al_In–C_O(+3) | of Al_In–C_O(+2). Brackets mark a point that the curve leaves out, as one charge's electrons are changing their state there or before it, and a dash one that wasn't obtained.", "points": ["-1.76 | -7.90 | 2.604 | (2.752)", "-1.36 | -6.11 | 1.442 | (1.599)", "-0.96 | -4.32 | 0.637 | (0.797)", "0.00 | 0.00 | 0.000 | (0.076)", "0.25 | 1.13 | 0.009 | (0.053)", "0.50 | 2.25 | 0.050 | (0.036)", "0.75 | 3.38 | 0.166 | 0.014", "1.00 | 4.50 | 0.394 | 0.000", "1.90 | 8.55 | 2.363 | 0.568", "2.33 | 10.49 | (3.941) | 1.491", "2.67 | 12.03 | (5.420) | 2.620"]}, "host_crystal": {"primitive_cell_Å": ["5.0785 5.0785 5.0785", "5.0785 -5.0785 -5.0785", "-5.0785 5.0785 -5.0785"], "supercell_matrix": [[-1, 1, 0], [-1, -1, -2], [-1, -2, -1]], "nearest_image_Å": 14.4, "means_over_directions_in_r²SCAN": {"optical_permittivity": 4.31, "static_permittivity": 10.5, "mean_longitudinal_optical_phonon_meV": 70}, "masses_of_one_band_and_valley_in_HSE06": {"electron": {"density_of_states": 0.22, "harmonic_mean": 0.22}, "hole": {"density_of_states": 5.0, "harmonic_mean": 4.4}}}, "notes_on_the_results": {"notes_with_values_in_HSE06_unless_they_name_another_method": ["In Al_In–C_O(+3), C has left its site.", "In Al_In–C_O(+2), C has left its site.", "In r²SCAN a carrier spread over the cell on relaxing, so there are no values."]}, "run_times": ["HSE06 relaxation and search for lower electronic states in our DFT code, 3 runs (160 atoms): 30 to 37 s each on one H100.", "HSE06 in our DFT code: both charges' relaxations, the points of both curves, and the searches for lower electronic states (160 atoms): 186 s on one H100.", "HSE06 relaxation of the perfect supercell, and band edges in the primitive cell, in our DFT code (160 atoms): 18 s on one H200.", "HSE06 electron–phonon couplings with the band edges in our DFT code (160 atoms): 106 s on one H100.", "DD-r²SCAN in our DFT code: both charges' relaxations, the points of both curves, and the searches for lower electronic states (160 atoms): 306 s on one H100.", "DD-r²SCAN relaxation of the perfect supercell, and band edges in the primitive cell, in our DFT code (160 atoms): 17 s on one H100.", "HISS in our DFT code: both charges' relaxations, the points of both curves, and the searches for lower electronic states (160 atoms): 255 s on one H100.", "HISS relaxation of the perfect supercell, and band edges in the primitive cell, in our DFT code (160 atoms): 38 s on one H200.", "r²SCAN in our DFT code: both charges' relaxations, the points of both curves, and the searches for lower electronic states (160 atoms): 999 s on 32 vCPUs (AMD EPYC 9755).", "r²SCAN relaxation of the perfect supercell, and band edges in the primitive cell, in our DFT code (160 atoms): 28 s on 32 vCPUs (AMD EPYC)."]}